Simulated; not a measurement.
{"formula": "Tm5Sb3", "space_group": "P6_3/mcm", "property": "magnetic moments under pressure", "method": {"name": "r²SCAN+rVV10, from cells of slightly less and more volume with the shape and atoms relaxed, at 0 K", "program": "our DFT code", "known_error": "In our tests of r²SCAN on three strongly magnetic metals, the net moment's fall with pressure was within 12% of the measured one in two of them, but three times too small in YFe₂, and in 29 crystals whose d ln m/d ln V was 1 or more, another meta-GGA found no magnetic order in half, and typically differed by a factor of two in the rest; none of those tests used our PAW files with 4f in the core."}, "notes": ["The values leave out spin–orbit coupling.", "The remaining notes are on the crystal's structure and ground state.", "Tm is calculated as trivalent, with its 4f electrons held in the core, so their moment and levels are left out. Its PAW file is pslibrary's, regenerated with an added f projector that was set by agreement with VASP.", "The ground state's values with spin–orbit coupling are our DFT code's without it, plus the changes that VASP finds in r²SCAN, since our DFT code can't add it with our PAW files that hold 4f electrons in the core."], "caution": "The crystal's structure or ground state is in some doubt; see the notes after the results.", "structure": {"cell": {"a": 8.779, "c": 6.148}, "sites": [["Tm", "4d", "1/3", "2/3", 0], ["Tm", "6g", 0.2468, 0, 0.25], ["Sb", "6g", 0.6117, 0, 0.25]], "relaxed_in": "r²SCAN+rVV10", "starting_structure": "a calculated one from the Materials Project"}, "values": {"log_moment_slope_with_log_volume": null, "hydrostatic_bulk_modulus_GPa": 77.5}, "ground_state": {"method": "r²SCAN+rVV10", "program": "our DFT code", "energy_above_hull_meV_per_atom": 0, "magnetic_order_without_4f_moments": "ferromagnetic", "kind_of_order_is_decided_in_this_method": false}, "notes_on_the_results": {"notes": ["With 2% less and more volume (steps of 0.02 in ln V), and the shape and atoms relaxed, in the same magnetic order, the pressure changes by +1.61 and −1.48 GPa, which is a bulk modulus of 77.5 GPa. Each 1% of volume changes a by 0.29% and c by 0.41%.", "The remaining notes are on the crystal's structure and ground state.", "The magnetic order is undecided, since a rougher run with opposed spins, which are slight within the atomic spheres, ended near or below parallel spins and wasn't followed up. DFT often gives a metal weak moments, outside its 4f shells, that the real one lacks, so this one's may not be real. In the real crystal, ordered 4f spins can induce such weak moments, and set their order."]}, "run_times": {"this_property": ["Our DFT code, r²SCAN+rVV10 relaxation in a fixed cell, 5 runs (16 atoms, 288 k-points, spin-polarised): from 53 s to 99 s (both of those: 3 steps) on 16 vCPUs, summing to 6.5 min."]}}